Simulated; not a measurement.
{"formula": "RaAgTeF", "space_group": "P4/nmm", "property": "refractive index and optical absorption", "method": {"name": "r²SCAN+rVV10 by independent particles, moved to HSE06's gap, without excitons, local fields, phonons or spin–orbit coupling", "program": "dft", "known_error": "In our tests on 54 crystals with direct gaps over 1.2 eV, it missed the refractive index measured below the gap by 3% on average, while Abbe numbers were about a quarter too high, and absorption near the edge was often only half the measured."}, "notes": ["If p, d or f levels of Te form a band edge, spin–orbit coupling mixes them, which can shrink the spread between polarisations.", "The onsets share the error of HSE06's gap. In our tests on 80 compounds of Cu or Ag, HSE06 missed the measured gap by 0.35 eV on average, and was usually too narrow.", "The remaining notes are on the crystal's structure and ground state.", "Nearly all the compounds of Ra from which the hull is built are copies of like elements' compounds, so a missing competing phase is likelier than usual.", "r²SCAN+rVV10 puts Cu's and Ag's filled d levels too high, so such a compound's gap is typically 0.6 to 1.1 eV too narrow, and can close.", "With spin–orbit coupling a gap in r²SCAN+rVV10 is usually too narrow, so it needn't be nearer the real one than the gap without."], "caution": "Some of these results are doubtful; see the notes after them.", "structure": {"origin_choice": 2, "cell": {"a": 4.636, "c": 9.615}, "sites": [["Ag", "2a", 0.75, 0.25, 0], ["Ra", "2c", 0.25, 0.25, 0.3491], ["Te", "2c", 0.25, 0.25, 0.8204], ["F", "2b", 0.75, 0.25, 0.5]], "relaxed_in": "r²SCAN+rVV10", "starting_structure": "a guess, made by putting other elements into another crystal's structure, with its cell estimated from like compounds, by learned potentials and a fit to DFT's volumes"}, "values": {"refractive_index_at_long_wavelengths": 2.44, "electronic_permittivity": 5.95, "refractive_index_at_589_nm": 2.67, "refractive_index_at_589_nm_by_polarisation": {"across c": 2.73, "along c": 2.53}, "birefringence_at_long_wavelengths": 0.103, "birefringence_at_589_nm": 0.198, "abbe_number": null, "onset_of_direct_absorption_at_1_per_μm_eV": 2.26, "onset_above_band_gap_eV": 0.05, "onset_of_direct_absorption_at_10_per_μm_eV": 3.29, "direct_absorption_at_589_nm_per_μm": 0, "efficiency_of_an_ideal_solar_cell_0.5_μm_thick_by_direct_absorption_percent": 16.1}, "ground_state": {"method": "r²SCAN+rVV10", "program": "dft", "energy_above_hull_meV_per_atom": 0, "magnetic_order": "none"}, "notes_on_the_results": {"notes": ["Every transition is moved up by 0.40 eV, which makes the least direct gap 2.21 eV, as in HSE06. That is also its band gap.", "The transition across r²SCAN+rVV10's least direct gap, at Γ, is allowed: its Kane energy 2|p|²/m is 3.74 eV, as a mean over polarisations (5.6 across c and 0.00 along c). That is summed over the 2 transitions within about 0.03 eV of the lowest.", "Some polarisation reaches 1 per μm at 2.23 eV, and at 2.93 eV all of them do, a spread of 0.70 eV. By axis, it is first reached at 2.23 eV across c and 2.93 eV along c.", "Up to 9 eV, the mean ε₂, smoothed by 0.1 eV, has peaks of 11 at 4.5 eV and 4.8 at 7.7 eV.", "The mean index rises by 0.1786 from 656 to 486 nm, for an Abbe number of 9.3, which doesn't count, since the crystal absorbs at or near those wavelengths.", "Sunlight (AM1.5G) offers 10.5 mA/cm² above the band gap of 2.21 eV, of which a film 500 nm thick on a mirror, with no reflection at its front, absorbs 9.2. With only the radiative loss of a perfect absorber with that gap, a film's efficiency would be 16.1%.", "Spin–orbit coupling, which is left out, narrows the least direct gap by 0.29 eV, and may move the onsets by as much. The absorption at 589 nm could then be much stronger."]}, "run_times": {"this_property": ["HSE06 single point with band energies (8 atoms, 75 k-points, bands at 1 k-point): 16 s on 16 vCPUs (AMD EPYC).", "r²SCAN+rVV10 single point with independent-particle optics, 2 runs (8 atoms, 72 k-points): 32 s (1 k-point for the optics, 25 empty bands) and 75 s (48 empty bands, k·p interpolation between the k-points) on 4 vCPUs.", "Together these used 11 vCPU-minutes."]}}